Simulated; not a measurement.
{"fragment": "Al(CH3)2F", "formula": "AlC2H6F", "face": "IrAl(110)", "about": "Part of a network of reactions for the thermal atomic layer deposition of IrAl on itself. The slab was cut from the crystal at rev-vdW-DF2's lattice (a = 3.006 Å), and is 6.5 Å thick, with its lowest 50% of atoms held and Al and Ir outermost. In rev-vdW-DF2 it had the lowest surface energy, by only 1 to 3%, of 8 endings of 5 low-index faces that aren't polar, each in its smallest cell, at chemical potentials midway between those of the film's equilibria with its two neighbouring solids. In rev-vdW-DF2's tests of this slab with Cl, CO and an adatom, a finer k-mesh than the energies' moved an energy of adsorption by up to 0.04 eV (2.2%), a wider cell (where the site was the same) by 0.02 eV (1.0%), and more held layers by 0.08 eV (4.1%), where the percentages are of those energies' mean size.", "method": "Plane-wave PAW DFT. rev-vdW-DF2 made the structures and vibrations, from starts that learned potentials proposed, and r²SCAN+rVV10, optB88-vdW and RPBE are single points on those structures. optB88-vdW is close kin to rev-vdW-DF2, so their agreement shows little, and RPBE has no dispersion, so it binds large fragments too weakly. A star marks what is adsorbed. Each fragment is alone in its cell on a clean face, where a film that grows is crowded and rough. Energies are electronic, with no zero-point energy unless they say so. The slab is Al32Ir32, with its lowest 32 atoms held, in a cell of 1.02 nm² by 25 Å, with a dipole correction. Its k-mesh is 2×2 shifted for structures and 3×3 for energies, which are extrapolated from a Gaussian smearing of 0.2 eV. Each energy had a search for lower electronic states. rev-vdW-DF2's also tested for a magnet, and the other methods have spin only where it found one. Free molecules and solids were relaxed in rev-vdW-DF2 too, in cells and meshes of their own, and each method has one cutoff for them and the slab. Atoms count as bonded within 1.22 times the sum of their covalent radii plus 0.1 Å, and hollows of different stacking aren't told apart. Wavenumbers are with the slab held still, so by the reduced mass the stretch of a bond to one of its atoms is too low, by up to about half where that atom is much the lighter.", "search": "The learned potential PET-MAD relaxed 112 starts, which were made by docking it at random sites. It then tried 64 changes to the lowest. Another learned potential relaxed 144 more starts. DFT relaxed 2 of the proposed structures.", "known_errors": ["Against 9 binding energies of H, O and small molecules on Ru, Rh and Ir, derived from measurements, the mean absolute error was 0.33 eV (29% of the mean size) in rev-vdW-DF2, 0.49 (43%) in r²SCAN+rVV10, 0.33 (29%) in optB88-vdW and 0.29 (25%) in RPBE. In rev-vdW-DF2, all of them were too strong. RPBE's error is mostly that of NH₃ and two alkanes, which it binds too weakly or not at all. In rev-vdW-DF2, 7 differences between them of over 0.2 eV (0.61 on average) were 25% off, and 100% had the right sign. So rev-vdW-DF2 missed our pass mark (0.2 eV and 25%, with differences under 50% off and 85% right in sign). Trends between faces are barely tested. No measured case had a halogen, a precursor or a large ligand, or was on Mo or a compound.", "In all 26 whole reactions that were checked against tabulated enthalpies (of metal halides, carbonyls and RuO₄), all four methods put the way from the gaseous precursor to the film too far uphill, by a mean 1.6 to 1.9 eV a molecule (47% to 57% of the mean size). Their spread doesn't show this error, and how it's shared among the steps is unknown.", "A random 75 early fragments were searched again, about three times as hard and from another seed. In rev-vdW-DF2 that found a state over 0.1 eV lower (3% of a mean formation energy) in 6 of them, by at most 0.8 eV. The larger ones among them had had about 50 to 65 starts on PET-MAD, where later ones have 112."], "first_starts_that_became_something_else_on_PET-MAD": {"Al(CH3)F* + CH3*": 2}, "adsorption_energy_eV": {"reaction": "Al(CH3)2F(g) → Al(CH3)2F*", "rev-vdW-DF2": -2.05, "r²SCAN+rVV10": -2.4, "optB88-vdW": -2.01, "RPBE": -1.09, "range": "1.31 eV, 69% of their mean size (0.39 eV without RPBE)", "signs": "agree"}, "formation_energy_eV": {"reaction": "Al(solid) + 2 CH4(g) + HF(g) → Al(CH3)2F* + 1.5 H2(g)", "rev-vdW-DF2": -2.15, "r²SCAN+rVV10": -2.4, "optB88-vdW": -2.35, "RPBE": -1.05, "range": "1.35 eV, 68% of their mean size (0.25 eV without RPBE)", "signs": "agree"}, "desorption": {"about": "Whole, by detailed balance with an ideal gas, assuming that every collision sticks with no barrier, on 15 sites a nm². It may react sooner. The adsorbate's atoms vibrate harmonically on a rigid slab, with imaginary modes and those under 50 cm⁻¹ raised to that, which understates the entropy of what is loosely bound.", "°C": [200, 300, 400], "rev-vdW-DF2_zero_point_change_on_adsorbing_eV": 0.06, "free_energy_of_adsorption_at_10_Pa_eV": {"rev-vdW-DF2": [-0.59, -0.3, -0.01], "r²SCAN+rVV10": [-0.94, -0.65, -0.37], "optB88-vdW": [-0.55, -0.26, 0.03], "RPBE": [0.37, 0.66, 0.95]}, "log10_rate_constant_per_s": {"rev-vdW-DF2": [-2.3, 1.3, 3.8], "r²SCAN+rVV10": [-6.1, -1.8, 1.2], "optB88-vdW": [-1.9, 1.6, 4.1], "RPBE": [7.9, 9.8, 11.0], "range": [14.0, 11.6, 9.8], "range_without_RPBE": [4.2, 3.4, 2.9]}}, "in_rev-vdW-DF2": {"bonded": "Al to 2 Al and 2 Ir; C to 1 Ir; F to 1 Al", "bonds_to_the_slab_Å": {"Al1–Ir(s)": [2.47, 2.68], "Al1–Al(s)": [2.75, 3.1], "C2–Ir(s)": [2.23], "F10–Al(s)": [1.91]}, "own_bonds_Å": {"Al1–C2": 2.43, "Al1–C6": 1.95, "Al1–F10": 1.83}, "bader_charge_e": 0.27, "bader_charges_e": {"Al1": 2.22, "C2": -0.34, "C6": -0.71, "F10": -0.95}, "work_function_eV": {"clean": 5.22, "with_it": 4.94}, "d_band_centre_of_the_bonded_atoms_when_clean_eV": -1.69, "largest_move_of_a_slab_atom_Å": 0.25, "wavenumbers_cm-1": "71 88 115 128 132 174 189 223 229 253 327 405 488 645 657 666 721 776 1180 1221 1394 1399 1402 1446 2898 2929 2938 2992 3003 3016", "poses_and_their_eV_above_it_on_the_structures_mesh": [["Al to 2 Al and 2 Ir; C to 1 Ir; F to 1 Al", 0.0], ["Al to 1 Al and 2 Ir; C to 1 Ir (×2)", 0.78]], "structure_Å": "Al1 0.00 0.00 1.94; C2 1.17 2.12 2.14; H3 1.66 1.36 2.79; H4 1.88 2.96 2.16; H5 0.26 2.49 2.64; C6 -0.95 0.15 3.64; H7 -0.28 0.36 4.48; H8 -1.71 0.95 3.59; H9 -1.49 -0.79 3.85; F10 1.58 -0.91 2.08; Al(s) -1.75 1.56 -0.09; Al(s) 1.87 -0.99 0.19; Ir(s) -0.84 -0.92 -0.19; Ir(s) 0.92 1.60 -0.01"}, "run_times": ["a search for a fragment's poses with the learned potential PET-MAD (74 atoms): 315 s on 16 vCPUs (AMD EPYC).", "relaxations with a learned potential, and not DFT (74 atoms): 27 s on one shared H100.", "rev-vdW-DF2 relaxation of a slab, 3 runs (64 to 74 atoms): 18 to 111 s each on 16 vCPUs (AMD EPYC).", "rev-vdW-DF2 single point on a slab, with a search for lower electronic states, 3 runs (64 to 74 atoms): 13 to 207 s each on 16 vCPUs (AMD EPYC).", "r²SCAN+rVV10 single point on a slab, with a search for lower electronic states, 2 runs (64 to 74 atoms): 79 to 103 s each on 16 vCPUs (AMD EPYC).", "optB88-vdW single point on a slab, with a search for lower electronic states, 2 runs (64 to 74 atoms): 29 to 30 s each on 16 vCPUs (AMD EPYC).", "RPBE single point on a slab, with a search for lower electronic states, 2 runs (64 to 74 atoms): 19 to 28 s each on 16 vCPUs (AMD EPYC).", "rev-vdW-DF2 force constants of an adsorbate by finite differences in the DFT code, 2 runs (74 atoms): 253 to 312 s each on 16 vCPUs (AMD EPYC)."]}